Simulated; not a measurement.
{"formula": "BaAu2Al2", "space_group": "C2/c", "property": "electric field gradients and quadrupole couplings", "method": {"name": "r²SCAN", "program": "dft", "known_error": "These runs use's own PAW data, which differ from the ground state's."}, "notes": ["The gradients are for atoms at rest. Vzz is the tensor's principal value of largest size. A coupling is the size of eQVzz/h, for the isotope's tabulated quadrupole moment Q (Stone, IAEA, INDC(NDS)-0833, 2021).", "Spin–orbit coupling is left out, which can move the gradients at and beside Au. In our tests it moved some heavy elements' by next to nothing, and Bi's in Bi₂Se₃ by over half."], "caution": "Some of these results are doubtful; see the notes after them.", "structure": {"cell": {"a": 11.376, "b": 7.326, "c": 8.068, "beta": 132.38}, "sites": [["Ba", "4e", 0, 0.1089, 0.25], ["Au", "8f", 0.1928, 0.3396, 0.0972], ["Al", "8f", 0.1062, 0.4157, 0.7109]], "relaxed_in": "r²SCAN", "starting_structure": "a guess, made by putting other elements into another crystal's structure, and relaxing or resizing it with learned potentials"}, "values": {"sites": {"Ba": {"Vzz_1e21_V_per_m2": 1.67, "asymmetry": 0.35, "isotope": "137Ba", "quadrupole_coupling_size_MHz": 9.53, "highest_NQR_line_MHz": 4.86}, "Au": {"Vzz_1e21_V_per_m2": 35.4, "asymmetry": 0.5, "Vzz_axis": "at 74° to its shortest bond (to Al)", "isotope": "197Au", "quadrupole_coupling_size_MHz": 469, "highest_NQR_line_MHz": 244}, "Al": {"Vzz_1e21_V_per_m2": 2.06, "asymmetry": 0.47, "isotope": "27Al", "quadrupole_coupling_size_MHz": 7.29, "highest_NQR_line_MHz": 2.1}}}, "ground_state": {"method": "r²SCAN", "program": "dft", "energy_above_hull_meV_per_atom": 0, "magnetic_order": "none"}, "notes_on_the_results": {"notes": ["By Löwdin's projections in the DFT code, Au's d orbitals hold 9.60 electrons, and dxy + dx²−y² − (dxz + dyz)/2 − dz² is −0.09, with z along the axis of Vzz. These counts move charge from anions to cations, so they compare only between sites with like neighbours, and to about 0.03 electron. A positive imbalance makes Vzz more positive, but uneven p orbitals, which aren't counted, often outweigh it.", "The gradient at Au is less sure than the known error says. Those of linear gold(I) were 11 to 38% too small, and those of square-planar gold(III) up to 1.9 mm/s off, most of all where the measured one is near zero.", "At Ba and Al, a coarser mesh of k-points may change the gradient by up to a quarter, or by 0.04 × 10²¹ V/m² where it is small.", "The remaining notes are on the crystal's structure and ground state.", "Learned potentials relaxed some other structures of this formula and put them higher, and DFT didn't calculate them, so one may still be lower."]}, "run_times": {"this_property": ["r²SCAN single point with electric field gradients (10 atoms, 12×12×12 k-mesh): 1.8 min on 16 vCPUs (Intel Xeon).", "r²SCAN single point with electric field gradients on a coarser k-mesh as a check (10 atoms, 768 k-points): 1.8 min on 4 vCPUs (Intel Xeon).", "r²SCAN single point (10 atoms, 360 k-points): 13 s on 16 vCPUs (AMD EPYC).", "Together these used 40 vCPU-minutes."]}}